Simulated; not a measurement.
{"formula": "Ba2AgIrO6", "space_group": "Fm-3m", "property": "Bader charges", "method": {"name": "r²SCAN, with Bader's analysis of the density", "program": "our DFT code", "known_error": "In our tests on over 100 crystals, our DFT code's and VASP's mean charges of an element differed by 0.01 e in the median, and by about 0.3 e at most, in perchlorates, where our DFT code's match a calculation with all the electrons."}, "notes": ["A Bader charge is not an oxidation state: in a salt it's usually smaller, and in an alloy it also counts how the atoms share the space.", "Our own script averages the atoms' charges, and gives any maximum of the density on a bond between two like atoms of a non-metal or metalloid to those atoms.", "Electrons between the atoms, as in an electride, count as an atom's unless the density has a maximum there.", "The values leave out spin–orbit coupling.", "The remaining notes are on the crystal's structure and ground state.", "Without a U, r²SCAN can turn an insulating oxide or halide with moments into a metal.", "The magnetic orders were compared without spin–orbit coupling, which is strong on Ir, and can change which is lowest.", "r²SCAN can give a metal moments that are too large, or that the real one lacks, and can choose the wrong order."], "caution": "The crystal's structure or ground state is in some doubt; see the notes after the results.", "values": {"mean_charges_e": {"Ag": 1.04, "Ba": 1.62, "Ir": 2.23, "O": -1.09}, "mean_basin_volumes_Å3": {"Ag": 13.6, "Ba": 22.5, "Ir": 10.3, "O": 12.5}}, "structure": {"cell": {"a": 8.321}, "sites": [["Ag", "4a", 0, 0, 0], ["Ba", "8c", 0.25, 0.25, 0.25], ["Ir", "4b", 0.5, 0.5, 0.5], ["O", "24e", 0.2685, 0, 0]], "relaxed_in": "r²SCAN", "starting_structure": "a calculated one from the Alexandria database"}, "ground_state": {"method": "r²SCAN", "program": "our DFT code", "energy_above_hull_meV_per_atom": 40, "magnetic_order": "ferromagnetic", "kind_of_order_is_decided_in_this_method": false}, "notes_on_the_results": {"notes": ["The remaining notes are on the crystal's structure and ground state.", "The magnetic order is undecided, since the lowest states are too close to rank with confidence.", "Spin–orbit coupling takes the ground state's density of states at the Fermi level from 0.56 to 0.30 per eV per atom. So large a change may come from a sharp peak, and is then unreliable."]}, "run_times": {"this_property": ["Our DFT code, r²SCAN single point with Bader charges (10 atoms, 864 k-points, spin-polarised): 53 s on 4 vCPUs (Intel Xeon)."]}}